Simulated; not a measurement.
{"formula": "Na2AcIrO6", "space_group": "P2_1/c", "property": "Bader charges", "method": {"name": "r²SCAN, with Bader's analysis of the density", "program": "our DFT code", "known_error": "In our tests on over 100 crystals, our DFT code's and VASP's mean charges of an element differed by 0.01 e in the median, and by about 0.3 e at most, in perchlorates, where our DFT code's match a calculation with all the electrons."}, "notes": ["A Bader charge is not an oxidation state: in a salt it's usually smaller, and in an alloy it also counts how the atoms share the space.", "Our own script averages the atoms' charges, and gives any maximum of the density on a bond between two like atoms of a non-metal or metalloid to those atoms.", "The values leave out spin–orbit coupling.", "The remaining notes are on the crystal's structure and ground state.", "The ground state's band edges weren't searched for again with spin–orbit coupling, so its gap with that may be too wide. The ground state's two gaps alone don't show whether spin–orbit coupling has inverted the bands.", "The magnetic orders were compared without spin–orbit coupling, which is strong on Ir, and can change which is lowest.", "r²SCAN can choose the wrong magnetic order, or give one to a crystal that really has none."], "caution": "The crystal's structure or ground state is in some doubt; see the notes after the results.", "values": {"mean_charges_e": {"Na": 0.88, "Ac": 2.31, "Ir": 2.47, "O": -1.09}, "mean_basin_volumes_Å3": {"Na": 8.4, "Ac": 22.3, "Ir": 10.1, "O": 14.9}}, "structure": {"cell": {"a": 5.641, "b": 6.024, "c": 9.907, "beta": 124.62}, "sites": [["Na", "4e", 0.2213, 0.0415, 0.7317], ["Ac", "2a", 0, 0, 0], ["Ir", "2d", 0.5, 0, 0.5], ["O", "4e", 0.1836, 0.1629, 0.4599], ["O", "4e", 0.2556, 0.7411, 0.4114], ["O", "4e", 0.4042, 0.0784, 0.2893]], "relaxed_in": "r²SCAN", "starting_structure": "a calculated one from the Alexandria database"}, "ground_state": {"method": "r²SCAN", "program": "our DFT code", "energy_above_hull_meV_per_atom": 110, "magnetic_order": "antiferromagnetic"}, "notes_on_the_results": {"notes": ["The remaining notes are on the crystal's structure and ground state.", "Without a U, the gap in r²SCAN of a compound with moments on an open d shell can be several times too narrow."]}, "run_times": {"this_property": ["Our DFT code, r²SCAN single point with Bader charges (40 atoms, 72 k-points, spin-polarised): 2.4 min on 16 vCPUs (Intel Xeon)."]}}